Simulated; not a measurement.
{"formula": "La3YPd12", "space_group": "P4/mmm", "property": "optical response and colour of a metal", "method": {"name": "r²SCAN", "program": "dft", "known_error": "In our tests on 21 metals, its reflectance near 633 nm missed the measured one by 4 percentage points in the median, but by 19 to 28 in copper, TiN and AuAl₂, and in an earlier test by 38 in VN."}, "notes": ["The spectrum is that of independent particles, without local fields or spin–orbit coupling. The free electrons' damping isn't calculated, but taken as 0.1 eV. The transitions between bands are smeared by 0.1 eV, and their lifetimes, which would smooth peaks and dips, are left out.", "A reflectance is a flat surface's at normal incidence, and the colour is that of its mirror reflection in daylight. They and ε are means over polarisations. The film is free-standing and has that mean ε, and the sunlight is AM1.5G. The sphere is far smaller than the wavelength, and a value for a range is a mean over photon energy.", "r²SCAN misplaces the f levels of La, so the transitions from or to them are unreliable.", "The lowest plasmon is taken as the first energy at which ε₁ rises through zero with an ε₂ under 2, or under 5 if that zero is sharp. The strongest peak of energy loss can lie far higher."], "structure": {"cell": {"a": 4.177, "c": 16.679}, "sites": [["La", "1a", 0, 0, 0], ["La", "2g", 0, 0, 0.2544], ["Y", "1b", 0, 0, 0.5], ["Pd", "1c", 0.5, 0.5, 0], ["Pd", "1d", 0.5, 0.5, 0.5], ["Pd", "2h", 0.5, 0.5, 0.2529], ["Pd", "4i", 0, 0.5, 0.1265], ["Pd", "4i", 0, 0.5, 0.3801]], "relaxed_in": "r²SCAN", "starting_structure": "a calculated one from the Alexandria database"}, "values": {"unscreened_plasma_energy_of_free_electrons_eV": 4.24, "polarisation_of_plasmon_and_onset": "none, as they are those of the mean ε", "lowest_plasmon_eV": 1.06, "interband_onset_eV": null, "width_of_clear_window_above_plasmon_eV": 0.41, "reflectance_percent": {"450 nm": 52, "550 nm": 51, "633 nm": 49, "650 nm": 48}, "permittivity_at_633_nm": {"ε1": 23, "ε2": 17}, "interband_ε2": {"0.5 eV": 4.3, "0.75 eV": 1.1, "1 eV": 0.58, "1.25 eV": 0.53, "1.5 eV": 1.3, "2 eV": 18, "3 eV": 19, "5 eV": 12}, "colour_CIELAB": {"L*": 77, "a*": -1, "b*": -1, "C*": 1}, "sunlight_absorbed_by_an_opaque_piece_percent": 52, "daylight_through_a_10_nm_film_percent": 18, "width_of_hyperbolic_range_eV": 0.0, "absorption_of_a_small_sphere_in_water_um2_per_um3": {"400 to 700 nm": 8.6, "700 to 1350 nm": 6.5}, "mean_interband_ε2_from_800_to_2500_nm": 1.1}, "ground_state": {"method": "r²SCAN", "program": "dft", "energy_above_hull_meV_per_atom": 1, "magnetic_order": "none"}, "notes_on_the_results": {"notes": ["The free electrons' plasma energy is 4.24 eV (4.3 across c and 4.2 along c). With the transitions between bands, the lowest plasmon lies at 1.06 eV, where the mean ε₁ rises through zero and ε₂, with the free electrons' part, is 2.0. With such a loss a zero counts only if its width is under a fifth of its energy, and this one's width is 0.10 eV, which depends on the assumed damping.", "Up to 8 eV, the mean ε₂ of the transitions between bands has a local peak of 23 at 2.3 eV. It is already over 1 at 0.3 eV, the lowest energy that is looked at, so no onset is given. But it falls under 1 higher up. Counting only energies below 5 eV, it stays there longest from 0.78 eV, and that stretch ends at 1.47 eV. It stays under 1 from the plasmon up to 1.47 eV, which is a clear window of 0.41 eV.", "Between 0.5 and 5 eV, a small sphere of it in water absorbs with its most prominent peak at 0.98 eV, where its cross-section for each volume is 42 μm² per μm³ and ε is −3.5 + 2.4i for the polarisation that absorbs most. The sphere's plasmon needs ε₁ near −3.5 and a small ε₂."]}, "run_times": {"this_property": ["r²SCAN single point with independent-particle optics (16 atoms, 256 k-points, 128-point k-mesh for the optics, 318 bands, k·p interpolation between the k-points): 9.8 min on 4 vCPUs (Intel Xeon)."]}}